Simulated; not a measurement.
{"step": "Hacac* → acac* + H*", "abbreviations": {"Hacac": "acetylacetone (enol), C5H8O2", "acac": "acetylacetonate, C5H7O2"}, "face": "Cu(111)", "about": "Part of a network of reactions for the thermal atomic layer deposition of Cu on itself. The slab was cut from the crystal at rev-vdW-DF2's lattice (a = 3.608 Å), and is 6.2 Å thick, with its lowest 50% of atoms held. In rev-vdW-DF2's tests of this slab with Cl, CO and an adatom, a finer k-mesh than the energies' moved an energy of adsorption by up to 0.02 eV (1.4%), a wider cell (where the site was the same) by 0.03 eV (2.2%), and more held layers by 0.04 eV (3.0%), where the percentages are of those energies' mean size.", "method": "Plane-wave PAW DFT in our DFT code. rev-vdW-DF2 made the structures and vibrations, from starts that learned potentials proposed, and r²SCAN+rVV10, optB88-vdW and RPBE are single points on those structures. optB88-vdW is close kin to rev-vdW-DF2, so their agreement shows little, and RPBE has no dispersion, so it binds large fragments too weakly. A star marks what is adsorbed. Each fragment is alone in its cell on a clean face, where a film that grows is crowded and rough. Energies are electronic, with no zero-point energy unless they say so. The slab is Cu64, with its lowest 32 atoms held, in a cell of 0.90 nm² by 25 Å, with a dipole correction. Its k-mesh is 2×2 shifted for structures and 4×4 shifted for energies, which are extrapolated from a Gaussian smearing of 0.2 eV. Each energy had a search for lower electronic states. rev-vdW-DF2's also tested for a magnet, and the other methods have spin only where it found one. Wavenumbers are with the slab held still, so by the reduced mass the stretch of a bond to one of its atoms is too low, by up to about half where that atom is much the lighter. Reactants and products are each at their lowest found, and apart, from runs that aren't among those timed here. Free molecules and solids were relaxed in rev-vdW-DF2 too, in cells and meshes of their own, and each method has one cutoff for them and the slab. Atoms count as bonded within 1.22 times the sum of their covalent radii plus 0.1 Å, and hollows of different stacking aren't told apart.", "search": "The learned potential PET-MAD began 18 scans and 40 guesses with the bonds half made, and refined the lowest, which it also tried at 24 other places. Another learned potential climbed from 32 copies of the lowest tops. DFT tried 4 of the lowest paths, and a lower one may exist. Moves between sites and conformers are taken to be faster than the step. One calculator jumped between all these structures, which is the likely cause of any warning on its trajectory's energy.", "known_errors": ["Against 15 barriers of small molecules on Ru, Rh, Ir and NiAl, derived from measurements (three are those of functionals that match molecular beams, one of them RPBE), the mean absolute error was 0.41 eV (46% of the mean size) in rev-vdW-DF2, 0.50 (55%) in r²SCAN+rVV10, 0.35 (39%) in optB88-vdW and 0.16 (18%) in RPBE. On average rev-vdW-DF2 put the 7 from the gas 0.56 eV (77%) too low, the 5 splittings on the surface 0.29 eV (31%) too low and the 3 recombinations 0.28 eV (22%) too high. In rev-vdW-DF2, 29 differences between them of over 0.2 eV (0.87 on average) were 58% off, and 86% had the right sign. So rev-vdW-DF2 missed our pass mark (0.2 eV and 25%, with differences under 50% off and 85% right in sign). RPBE met it. Trends between faces are barely tested. No measured case had a halogen, a precursor or a large ligand, or was on Mo or a silicide.", "A random 162 steps were searched again on PET-MAD alone, about three times as hard and from another seed. In rev-vdW-DF2 its top was over 0.1 eV lower (about 14% of a typical barrier) in 24, and that much higher in 11. Only 10 of the lower ones were converged saddles that lead to the products, and those were at most 0.5 eV lower.", "As a test of the program alone, VASP made r²SCAN+rVV10 single points on the same structures for 1099 steps of smaller fragments without spin. Its barriers differed from our DFT code's by a mean 0.004 eV (0.6% of their mean size), and by at most 0.03."], "outcome": "The top is a saddle that was converged on DFT's forces, with a negative curvature along its mode. DFT relaxations from its two sides gave the structures before and after it. Those could stop at 0.05 eV/Å, so either may be a shelf and no true minimum.", "top_above_the_reactants_eV": {"rev-vdW-DF2": 1.03, "r²SCAN+rVV10": 0.9, "optB88-vdW": 1.09, "RPBE": 1.43, "range": "0.53 eV, 48% of their mean size (0.19 eV without RPBE)"}, "top_above_the_free_molecule_eV": {"rev-vdW-DF2": 0.45, "r²SCAN+rVV10": 0.09, "optB88-vdW": 0.36, "RPBE": 1.85, "range": "1.76 eV, 256% of their mean size (0.36 eV without RPBE)", "signs": "agree"}, "reaction_energy_eV": {"rev-vdW-DF2": 0.1, "r²SCAN+rVV10": -0.28, "optB88-vdW": 0.1, "RPBE": 0.41, "range": "0.69 eV, 310% of their mean size (0.38 eV without RPBE)", "signs": "differ"}, "rates": {"about": "By transition-state theory, at kT/h over the highest in free energy of the top and the two sides, with no tunnelling, diffusion or count of equivalent paths. Where two fragments meet, a constant is per site, and is to be multiplied by both coverages. The adsorbate's atoms vibrate harmonically on a rigid slab, with imaginary modes and those under 50 cm⁻¹ raised to that, which understates the entropy of what is loosely bound.", "°C": [200, 300, 400], "forward": {"rev-vdW-DF2_zero_point_change_to_the_top_eV": -0.22, "rev-vdW-DF2_prefactor_over_the_top_at_300_°C_per_s": "1.8e+12", "log10_rate_constant_per_s": {"rev-vdW-DF2": [3.5, 5.1, 6.2], "r²SCAN+rVV10": [4.9, 6.3, 7.2], "optB88-vdW": [2.9, 4.6, 5.8], "RPBE": [-0.7, 1.6, 3.3], "range": [5.6, 4.7, 3.9], "range_without_RPBE": [2.0, 1.7, 1.4]}}, "backward": {"rev-vdW-DF2_zero_point_change_to_the_top_eV": -0.1, "rev-vdW-DF2_prefactor_over_the_top_at_300_°C_per_s": "1.5e+13", "log10_rate_constant_per_s": {"rev-vdW-DF2": [4.2, 5.8, 7.0], "r²SCAN+rVV10": [1.6, 3.7, 5.2], "optB88-vdW": [3.6, 5.3, 6.6], "RPBE": [3.4, 5.1, 6.4], "range": [2.6, 2.1, 1.8], "range_without_RPBE": [2.6, 2.1, 1.8]}}, "from_the_gas": {"about": "Of an ideal gas that is trapped at every collision, and then either leaves or takes this step, on 15 sites a nm².", "collisions_per_site_and_s_at_10_Pa": [8100.0, 7300.0, 6800.0], "log10_chance_per_collision": {"rev-vdW-DF2": [-7.3, -6.6, -6.1], "r²SCAN+rVV10": [-3.4, -3.4, -3.3], "optB88-vdW": [-6.3, -5.8, -5.4], "RPBE": [-22.2, -18.9, -16.6], "range": [18.8, 15.5, 13.3], "range_without_RPBE": [3.9, 3.2, 2.8]}}}, "in_rev-vdW-DF2": {"apart": {"Hacac*": "no bond to the slab", "acac*": "O to 2 Cu (×2)", "H*": "H to 3 Cu"}, "along_the_path": {"before": {"eV_against_the_top_on_the_structures_mesh": -0.6, "parting_O14–H15_Å": 0.98, "bonded": "O to 1 Cu"}, "top": {"eV_against_the_top_on_the_structures_mesh": 0.0, "parting_O14–H15_Å": 1.42, "bonded": "O to 1 Cu; C to 1 Cu; H to 1 Cu"}, "after": {"eV_against_the_top_on_the_structures_mesh": -0.55, "parting_O14–H15_Å": 3.06, "bonded": "O to 2 Cu; C to 1 Cu; H to 3 Cu"}}, "at_the_top": {"bonds_to_the_slab_Å": {"O6–Cu(s)": [2.07], "C7–Cu(s)": [2.29], "H15–Cu(s)": [1.8]}, "own_bonds_Å": {"C1–C5": 1.51, "C5–O6": 1.28, "C5–C7": 1.44, "C7–C9": 1.43, "C9–C10": 1.5, "C9–O14": 1.28}, "bader_charge_e": -0.46, "bader_charges_e": {"C1": -0.0, "C5": 0.78, "O6": -1.13, "C7": -0.16, "C9": 0.77, "C10": 0.0, "O14": -1.06}, "work_function_eV": {"clean": 5.02, "with_it": 4.29}, "d_band_centre_of_the_bonded_atoms_when_clean_eV": -2.44, "largest_move_of_a_slab_atom_Å": 0.11, "wavenumbers_cm-1": "1057i 41 54 61 80 91 98 116 175 190 214 240 373 395 501 532 556 598 631 767 789 829 959 974 987 999 1007 1162 1255 1335 1338 1385 1386 1402 1419 1424 1445 1481 2931 2933 2989 2990 3001 3026 3072", "structure_Å": "C1 0.00 0.00 3.22; H2 0.20 -0.49 4.19; H3 -0.46 0.98 3.39; H4 0.97 0.12 2.71; C5 -0.88 -0.94 2.44; O6 -0.32 -2.00 1.98; C7 -2.31 -0.77 2.35; H8 -2.85 -1.73 2.35; C9 -3.04 0.36 2.81; C10 -4.40 0.17 3.41; H11 -4.85 -0.79 3.11; H12 -5.07 1.00 3.13; H13 -4.31 0.16 4.51; O14 -2.62 1.56 2.68; H15 -2.09 1.76 1.38; Cu(s) -0.84 -2.66 0.09; Cu(s) -2.17 -0.40 0.09; Cu(s) -0.89 1.82 0.03"}}, "notes": ["In RPBE the reactant lies above the free molecule at this structure, so that method's rates here mean little.", "No barrier was sought between the gas and its adsorbed state."], "run_times": ["a search for a fragment's poses with the learned potential PET-MAD (79 atoms): 727 s on 16 vCPUs (Intel Xeon).", "a search for a step's saddles with the learned potential PET-MAD (79 atoms): 940 s on 16 vCPUs (Intel Xeon).", "rev-vdW-DF2 search for a saddle and its ends in our DFT code, with the learned potential PET-MAD choosing the steps, 2 runs (79 atoms): 574 to 1,114 s each on 16 vCPUs (AMD EPYC, Intel Xeon).", "rev-vdW-DF2 relaxation of a slab in our DFT code (64 atoms): 33 s on 16 vCPUs (AMD EPYC).", "rev-vdW-DF2 single point on a slab in our DFT code, with a search for lower electronic states, 3 runs (64 to 79 atoms): 22 to 442 s each on 16 vCPUs (AMD EPYC, Intel Xeon).", "r²SCAN+rVV10 single point on a slab in our DFT code, with a search for lower electronic states, 2 runs (64 to 79 atoms): 210 to 530 s each on 16 vCPUs (AMD EPYC, Intel Xeon).", "optB88-vdW single point on a slab in our DFT code, with a search for lower electronic states, 2 runs (64 to 79 atoms): 68 to 73 s each on 16 vCPUs (Intel Xeon).", "RPBE single point on a slab in our DFT code, with a search for lower electronic states, 2 runs (64 to 79 atoms): 50 s each on 16 vCPUs (AMD EPYC).", "searches for saddles and their ends with a learned potential, and not DFT (79 atoms): 8 s on one shared H100.", "rev-vdW-DF2 force constants of an adsorbate by finite differences in our DFT code, 3 runs (79 atoms): 448 to 1,287 s each on 16 vCPUs (Intel Xeon)."]}